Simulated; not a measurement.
{"formula": "Ba6Ga5O", "space_group": "R-3c", "property": "surface energy and work function", "of": {"face": "(1 0 -1 4)", "termination": "Ba, with Ba at 0.76 Å and 2 Ga at 0.97 Å beneath it as cut"}, "method": {"name": "r²SCAN on a slab", "program": "dft", "known_error": "In our r²SCAN tests on four faces of Fe and Ni, work functions were 0.25 to 1.0 eV too low, and Fe's mean surface energy matched measurement; other magnets' are untested."}, "notes": ["The slab was started in the crystal's magnetic order, and no other was tried at the face.", "The surface stress is rough: in our test on one face of a metal, it went from 0.8 to 1.9 N/m with the mesh and the thickness.", "The cut breaks 9.2 Ba–Ga (3.43 to 3.52 Å) bonds per nm², for the two new faces together.", "The slab is bare and stoichiometric. A learned potential (PET-OMat) chose its cut and starting positions, from which r²SCAN relaxed it. A reconstruction may have been missed, and no other thickness was tried."], "caution": "The crystal's structure or ground state is in some doubt; see the notes after the results.", "values": {"surface_energy_J_per_m2": 0.55, "work_function_eV": 2.54, "tensile_surface_stress_averaged_over_directions_N_per_m": 0.8, "outer_atoms_move_out_from_slab_middle_A": {"Ba": -0.07}}, "structure": {"cell": {"a": 7.883, "c": 41.599}, "sites": [["Ba", "36f", 0.0068, 0.4371, 0.2035], ["Ga", "12c", 0, 0, 0.1969], ["Ga", "18e", 0.7999, 0, 0.25], ["O", "6b", 0, 0, 0]], "relaxed_in": "r²SCAN", "starting_structure": "a guess, made by putting other elements into another crystal's structure, and relaxing or resizing it with learned potentials", "slab": {"atoms": 48, "thickness_A": 11.4, "surface_cell": {"a": 7.88, "b": 16.59, "gamma": 90.0}}}, "ground_state": {"method": "r²SCAN", "program": "dft", "energy_above_hull_meV_per_atom": 0, "magnetic_order": "ferromagnetic", "kind_of_order_is_decided_in_this_method": false}, "notes_on_the_results": {"notes": ["Another cut of this face gives 0.52 J/m², as the mean of its two sides.", "Another cut of this face gives 0.54 J/m², as the mean of its two sides.", "The remaining notes are on the crystal's structure and ground state.", "The magnetic order is undecided, since the lowest states are too close to rank with confidence. DFT often gives a metal weak moments that the real one lacks, so this one's may not be real."]}, "run_times": {"this_property": ["The learned potential PET-OMat, first guess at the structure, which DFT may not use (24 atoms): 9 s on 4 vCPUs (AMD EPYC).", "The learned potential PET-OMat, screening and relaxations of candidate slabs, 4 runs: from 59 s (at most 96 atoms, 1 face) to 5.7 min (at most 96 atoms, 12 faces) on 16 vCPUs, summing to 12 min.", "r²SCAN relaxation in a fixed cell, 6 runs (spin-polarised, cell with vacuum): from 84 s (24 atoms, 25 k-points, 4 steps) to 9.1 min (48 atoms, 15 k-points, 7 steps) on 16 vCPUs (AMD EPYC), summing to 35 min.", "r²SCAN relaxation in a fixed cell (96 atoms, 9 k-points, spin-polarised, cell with vacuum, 10 steps): 19 min on 32 vCPUs (AMD EPYC).", "r²SCAN single point, 12 runs (spin-polarised): from 83 s (24 atoms, 49 k-points, cell with vacuum) to 20 min (96 atoms, 16 k-points, cell with vacuum) on 16 vCPUs (AMD EPYC), summing to 84 min.", "Together these used 45 vCPU-hours.", "These runs were for 7 cuts of its faces together."]}}